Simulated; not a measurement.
{"formula": "Ti2Co2Ir2ZnIn", "space_group": "P-4m2", "property": "magnetocrystalline anisotropy and orbital moments", "method": {"name": "r²SCAN with spin–orbit coupling, in the projected form, by second variation, summed by tetrahedra, without the spins' canting", "program": "dft", "known_error": "On 20 ferromagnetic metals in our tests, given their measured structures and orders, it had the measured easy direction for 16 and the anisotropy constant within a factor of two for 10, but another order can reverse its sign. r²SCAN has no unique form for spins that can tilt. On 60 random magnets with small cells, in the DFT code but with smearing, older PAW data and coarser k-meshes, the spin–orbit part in its multicollinear form, which we trust less, differed from the projected form's by a median of 21%, and had the other sign for 6."}, "notes": ["In the calculated order, spins are opposed in all of the Co–Co pairs at 4.22 Å and in none at 4.31 Å. The real crystal's pattern can be another.", "With so heavy an element, second variation can be a third off a self-consistent result.", "The anisotropy is for 0 K, and includes the dipolar energy. We haven't tested the orbital moments against measurements.", "The remaining notes are on the crystal's structure and ground state.", "r²SCAN puts the magnetic metals Cr, Fe and Co too low in energy beside many of their compounds, so one that has been made can seem unstable, most of all where that element is among its competing phases.", "r²SCAN can give a metal moments that are too large, or that the real one lacks, and can choose the wrong order."], "values": {"anisotropy_constant_MJ_per_m3": -6.11, "anisotropy_energy_meV_per_magnetic_atom": -2.2, "easy_plane_at_right_angles_to": "c", "direction_is_clear_of_the_k_point_error": true, "orbital_moments_μB": {"spins along c": {"Co": 0.039, "Ir": 0.024}, "spins along a": {"Co": 0.044, "Ir": 0.018}}}, "structure": {"cell": {"a": 4.313, "c": 6.111}, "sites": [["Ti", "1a", 0, 0, 0], ["Ti", "1c", 0.5, 0.5, 0.5], ["Co", "2g", 0, 0.5, 0.2385], ["Ir", "2g", 0, 0.5, 0.7602], ["Zn", "1b", 0.5, 0.5, 0], ["In", "1d", 0, 0, 0.5]], "relaxed_in": "r²SCAN", "starting_structure": "a calculated one from the Open Quantum Materials Database"}, "ground_state": {"method": "r²SCAN", "program": "dft", "energy_above_hull_meV_per_atom": 18, "magnetic_order": "antiferromagnetic"}, "notes_on_the_results": {"notes": ["Spin–orbit coupling is added to the collinear state by second variation. In r²SCAN the spin moments within atomic spheres are Co ±1.43, Ir ±0.11 μB.", "The spins lie in the plane at right angles to c. Along c they cost 2.17 meV per magnetic atom more, so K = −6.11 MJ/m³, to within about 0.11 from the k-points and how they are summed.", "In meV per magnetic atom, the energy along a less that along c is made of −2.14 from spin–orbit coupling in second variation with smearing, −0.02 from removing the smearing and −0.01 from the dipolar fields between the atoms (without a sample's shape). Half the change in each element's spin–orbit energy is Ti +0.04, Co −0.06, Ir −1.95, Zn +0.03, In +0.03. That splits what two elements cause together equally between them, and would add up to the first part if second order were exact.", "Orbital moments are means over a site's atoms, projected on orthogonalised (Löwdin) atomic orbitals, in second variation, and positive where parallel to the atom's spin.", "The dipolar part is summed over the spin density of the run without spin–orbit coupling. It leaves out each atom's field on itself, taking an atom to be all the points that lie nearest to it.", "In its projected form, r²SCAN sees the spin density only along the direction that is being tested, so a tilt of the spins away from that direction has no exchange field. Symmetry lets the spins cant when they lie along some of these directions. The projected form leaves out the energy of that canting, which can exceed the whole anisotropy, and reverse its sign.", "The finest k-mesh has 3,456 points. The directions' energies are summed on it by tetrahedra, which have no smearing but converge more slowly with the k-mesh. The density, the spin and orbital moments and the elements' shares have a Gaussian smearing of 0.1 eV. The PAW data and the cutoff, of 627 eV, are the defaults of the DFT code."]}, "run_times": {"this_property": ["r²SCAN single point (8 atoms, 432 k-points, spin-polarised): 65 s on 4 vCPUs (Intel Xeon).", "NumPy and SciPy, dipolar sum over the spin density: 5 s on 4 vCPUs (Intel Xeon).", "r²SCAN single point with force-theorem magnetic anisotropy, continued from the converged state (8 atoms, 432 k-points, 3,456-point k-mesh for the non-self-consistent bands, spin-polarised): 9.8 min on 4 vCPUs (Intel Xeon).", "Together these used 44 vCPU-minutes."]}}